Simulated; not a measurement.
{"formula": "Ba2Sr2As2O", "space_group": "I4/mmm", "property": "Seebeck coefficient against doping and temperature", "of": {"carriers": "electrons"}, "method": {"name": "Boltzmann equation at a constant relaxation time, on HSE06's bands with spin–orbit coupling, as our own script fitted them to its levels and r²SCAN's", "program": "The DFT code and BoltzTraP2 26.3.1", "known_error": "In our tests on 16 doped crystals with gaps under 1 eV in r²SCAN, it missed 66 measured coefficients by 20 μV/K in the median, and nine in ten by under 70. Our checks add no k-points between the lines that a note describes, so a value can occasionally be off by several times what they show, above all where many bands cross near an edge, as in a supercell."}, "notes": ["Each mass is that of one parabolic band with as many electrons and the same conductivity or Seebeck coefficient.", "The values without an axis are for grains of all orientations side by side.", "While one sign of carrier conducts, the coefficient depends on how the relaxation time changes with energy, and not on its length. The second set of values has scattering in proportion to the density of states, which in doped crystals missed measurements by more, nearly always falling short, and sometimes had the wrong sign.", "The highest power factor is sought among the dopings of 10¹⁷ to 10²¹ per cm³ that give the coefficient the carriers' own sign, and leave the Fermi level within 0.5 eV of the gap.", "Doping only moves the Fermi level in the static crystal's bands, which is crude at 10²¹ per cm³. Phonon drag and polarons are left out, and whether the crystal can be so doped or so heated isn't calculated."], "caution": "Some of these results are doubtful; see the notes after them.", "structure": {"cell": {"a": 4.904, "c": 17.041}, "sites": [["Ba", "4e", 0, 0, 0.1717], ["Sr", "4c", 0, 0.5, 0], ["As", "4e", 0, 0, 0.3691], ["O", "2a", 0, 0, 0]], "relaxed_in": "r²SCAN+rVV10", "starting_structure": "a calculated one, made by putting other elements into a structure from the Materials Project or the Crystallography Open Database and relaxing it with the learned potential PET-OMat"}, "values": {"net_doping_per_cm3": [1e+18, 1e+19, 1e+20, 1e+21], "seebeck_coefficient_microvolt_per_K": {"300 K": [-346, -163, -48, null], "600 K": [-440, -247, -93, null], "900 K": [-496, -303, -132, null]}, "seebeck_coefficient_with_scattering_by_density_of_states_microvolt_per_K": {"300 K": [-296, -119, -18, null], "600 K": [-382, -191, -42, null], "900 K": [-433, -239, -70, null]}, "seebeck_coefficient_by_axis_microvolt_per_K": {"a": {"300 K": [-346, -163, -49, null], "600 K": [-440, -248, -95, null], "900 K": [-498, -305, -136, null]}, "c": {"300 K": [-348, -165, -44, null], "600 K": [-436, -243, -72, null], "900 K": [-477, -281, -91, null]}}, "conductivity_over_relaxation_time_1e18_per_ohm_m_s": {"300 K": [0.1, 0.99, 8.1, null], "600 K": [0.093, 0.91, 7.6, null], "900 K": [0.083, 0.82, 7.0, null]}, "conductivity_over_relaxation_time_by_axis_1e18_per_ohm_m_s": {"a": {"300 K": [0.14, 1.3, 11, null], "600 K": [0.13, 1.2, 10, null], "900 K": [0.11, 1.1, 9.7, null]}, "c": {"300 K": [0.03, 0.29, 2.4, null], "600 K": [0.027, 0.26, 2.1, null], "900 K": [0.023, 0.22, 1.7, null]}}, "undoped_seebeck_coefficient_microvolt_per_K": {"600 K": -159, "900 K": -178}, "undoped_seebeck_coefficient_with_scattering_by_density_of_states_microvolt_per_K": {"600 K": -399, "900 K": -360}, "undoped_seebeck_coefficient_by_axis_microvolt_per_K": {"a": {"600 K": -139, "900 K": -165}, "c": {"600 K": -386, "900 K": -328}}, "undoped_conductivity_over_relaxation_time_1e18_per_ohm_m_s": {"600 K": 9.7e-05, "900 K": 0.0056}, "undoped_conductivity_over_relaxation_time_by_axis_1e18_per_ohm_m_s": {"a": {"600 K": 0.00013, "900 K": 0.0078}, "c": {"600 K": 2.4e-05, "900 K": 0.0013}}, "undoped_carriers_of_each_sign_per_cm3": {"600 K": 610000000000000.0, "900 K": 4.3e+16}, "fermi_level_above_the_conduction_band_bottom_eV": {"300 K": [-0.04, 0.04, 0.21, null], "600 K": [-0.14, -0.01, 0.2, null], "900 K": [-0.26, -0.07, 0.17, null]}, "conductivity_mass_in_electron_masses": {"300 K": [0.27, 0.28, 0.35, null], "600 K": [0.3, 0.31, 0.37, null], "900 K": [0.34, 0.35, 0.4, null]}, "seebeck_mass_in_electron_masses": {"300 K": [0.32, 0.32, 0.35, null], "600 K": [0.33, 0.33, 0.36, null], "900 K": [0.34, 0.35, 0.37, null]}, "highest_power_factor_over_relaxation_time_1e10_W_per_m_K2_s": {"300 K": 2.7, "600 K": 7.2, "900 K": 12}, "doping_at_that_power_factor_per_cm3": {"300 K": 2e+19, "600 K": 4e+19, "900 K": 8e+19}, "seebeck_coefficient_at_that_power_factor_microvolt_per_K": {"300 K": -135, "600 K": -138, "900 K": -146}, "gap_of_these_bands_eV": 1.07}, "ground_state": {"method": "r²SCAN+rVV10", "program": "dft", "energy_above_hull_meV_per_atom": 0, "magnetic_order": "none"}, "notes_on_the_results": {"notes": ["The bands are r²SCAN's, corrected by a fit to HSE06's own levels at 49 k-points. Near the edges the fit misses a point that is left out of it by about 3 meV, on average.", "The bands have a gap of 1.07 eV, against a gap of 0.81 eV in r²SCAN with spin–orbit coupling.", "Within 0.3 eV of their bottom, the conduction bands have minima at the zone-boundary point k = (0, 0, 1) (one valley). Here k is in the reciprocal axes of the conventional cell. Valleys with a barrier of under 15 meV between them count as one. Where two bands cross, the interpolation can make the crossing look like a valley.", "The sums count the calculated bands' states within 1.2 eV of the band edges, with BoltzTraP2's limit on the Fermi function's argument (fd._FD_XMAX) set to 60. For the second set, our script finds the mean squared velocity at each energy in bins of 0.005 meV, on up to eight randomly shifted k-meshes.", "BoltzTraP2 interpolated the bands from 165 k-points that symmetry leaves distinct, and misses further points near the edges by about 1 meV. The crystal's lattice planes lie up to 8.5 Å apart, so each k-point near a band edge was put on a line of 12 across the zone, at right angles to those planes. As a check, the sums were repeated with lines of half as many, and with a Fourier series that is smoother from one line to the next, each time with other random shifts. That changes the given tables of Seebeck coefficients and conductivities by 1% or less, with a coefficient's size taken as at least 86 μV/K and at most 500.", "The undoped values hang on the gap, and the coefficient above all on the assumption that electrons and holes have the same relaxation time. At 600 and 900 K they hold only for a perfect crystal, since a real one's defects can outnumber so few carriers. At 300 K so few carriers cross the gap that they aren't given.", "A null Seebeck coefficient at one doping is where the Fermi level would lie over 0.5 eV beyond the gap, which wasn't calculated.", "The remaining notes are on the crystal's structure and ground state.", "At its size, the gap in r²SCAN+rVV10 is typically 20 to 40% too narrow, by our tests, and can be under half the real one."]}, "run_times": {"this_property": ["r²SCAN single point, 2 runs (7 atoms): 5 s (75 k-points) and 7 s (243 k-points) on 4 vCPUs (AMD EPYC).", "r²SCAN single point with band energies, 2 runs (7 atoms, 75 k-points): 4 s (bands at 10 k-points) and 7 s (bands at 50 k-points) on 4 vCPUs (AMD EPYC).", "r²SCAN+SOC single point with band energies, 3 runs (7 atoms, 75 k-points): from 10 s (bands at 30 k-points) to 11 s (bands at 43 k-points) on 16 vCPUs (AMD EPYC), summing to 31 s.", "r²SCAN+SOC single point with band energies, 2 runs (7 atoms, 75 k-points): 15 s (bands at 6 k-points) and 15 s (bands at 7 k-points) on 4 vCPUs (AMD EPYC).", "Gaussian-process model of a hybrid's correction to the bands, 3 runs: 1 to 3 s each on 4 vCPUs (AMD EPYC), summing to 6 s.", "HSE06+SOC single point with band energies, 2 runs (7 atoms, 25 k-points, light settings): 47 s (bands at 19 k-points) and 65 s (bands at 24 k-points) on 16 vCPUs (AMD EPYC).", "r²SCAN+SOC single point with band energies (7 atoms, 75 k-points, bands at 92 k-points): 16 s on 16 vCPUs (Intel Xeon).", "BoltzTraP2, band interpolation and Boltzmann transport, 3 runs (7 atoms, 7 bands): from 8 s to 12 s (both of those: 165 irreducible k-points) on 4 vCPUs (AMD EPYC), summing to 31 s.", "BoltzTraP2, band interpolation and search for valleys (7 atoms, 7 bands, 79 irreducible k-points): 4 s on 4 vCPUs (AMD EPYC).", "Together these used 49 vCPU-minutes."]}}